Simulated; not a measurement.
{"formula": "CuPdF4", "space_group": "Pnc2", "property": "magnetic ordering temperature, exchange couplings and magnons", "method": {"name": "r²SCAN+U (U = 3 eV on Cu) fit to collinear orders' energies, with a classical Monte Carlo", "program": "The DFT code and UppASD 6.0.2", "known_error": "Our tests had too few crystals with such spins to give its error."}, "notes": ["These values belong to the calculated collinear order, which may well not be the real one, and another order would have others.", "The couplings are from the energies of collinear orders, with the relaxed crystal held. 12 runs were made, in cells of up to 24 atoms. The k-meshes have 32 to 72 points. The order's distortion, which is averaged out of the structure, is left out of these runs too. It lowers the calculated order, so the model can understate that order's stability and its ordering temperature.", "The Curie–Weiss temperature is much rougher than an ordering temperature, and can have the wrong sign where couplings compete.", "With a U the couplings and magnons may still be too strong. Classical spins order too low, which can hide that in the temperature.", "The remaining notes are on the crystal's structure and ground state.", "r²SCAN+U can choose the wrong magnetic order, or give one to a crystal that really has none.", "Where Cu is beyond divalent, the gap and the moments can be false: r²SCAN with a U gave both to LaCuO₃, whose films are paramagnetic metals (Wang et al., arXiv:2504.07369, 2025)."], "caution": "Some of these results are doubtful; see the notes after them.", "structure": {"cell": {"a": 5.339, "b": 4.705, "c": 5.968}, "sites": [["Cu", "2a", 0, 0, 0], ["Pd", "2b", 0.5, 0, 0.2907], ["F", "4c", 0.1612, 0.2429, 0.2614], ["F", "4c", 0.2998, 0.7224, 0.5228]], "relaxed_in": "r²SCAN+U (U = 3 eV on Cu)", "starting_structure": "a calculated one from the Alexandria database"}, "values": {"neel_temperature_K": null}, "ground_state": {"method": "r²SCAN+U", "program": "dft", "energy_above_hull_meV_per_atom": 45, "magnetic_order": "antiferromagnetic"}, "notes_on_the_results": {"notes": ["Without a U, this fit gave KCuF₃ five times its measured temperature, so with spins on Cu none of the figures below is given as a value.", "They are fitted to E = −Σ J e·e over pairs of unit vectors, so a positive J favours parallel spins. There are 7 couplings, out to 4.7 Å, which take in those of longer bonds. Of the couplings, 1 is too small to tell from none, and taken as none. The fit misses the energies by 0.07 meV per spin, where those energies span 42 meV per spin. The spins are Cu 1.0 and Pd 2.0 μB, by the orders' net moments. One of the orders lies 6.9 meV per spin below the calculated order.", "The chief couplings in meV, each with the first atom's number of such neighbours and how their spins lie: Cu–Pd −2.3 (2 at 3.18 Å, half opposed), −12.6 (2 at 3.77 Å, opposed), −1.0 (2 at 3.77 Å, parallel); Cu–Cu +0.11 (4 at 3.80 Å, half opposed); Pd–Pd −7.7 (4 at 3.80 Å, half opposed), −0.28 (2 at 4.70 Å, opposed).", "All of one atom's couplings add up to: Cu +23.2, Pd +23.8 meV. In such a sum each counts as positive where it favours this order. In the model, parallel spins lie 35 meV per spin above this order, with the structure held.", "Cooled in UppASD, the model ends in another collinear order, 6.9 meV per spin below this order. That gain is 37.0% of the cooled state's energy. In that state the Cu–Pd pairs at 3.18 Å that are opposed in this order have a mean cosine of +1.00, and the Pd–Pd pairs at 3.80 Å that are parallel in this order have a mean cosine of −1.00.", "In a classical Monte Carlo (UppASD) the cooled state orders at 100 K, against 163 K in mean field. That state isn't the collinear order that was calculated. The Curie–Weiss temperature is −195 K for these classical spins.", "With the same couplings, quantum spins that all had one S would have mean-field and Curie–Weiss temperatures (S + 1)/S times as large as these classical ones. But the model's moments differ in size, and if the real spins do too, no such factor holds.", "The remaining notes are on the crystal's structure and ground state.", "In its magnetic order, a distortion strains the crystal by up to 0.6% and shifts atoms by up to 0.02 Å, which is averaged out in the structure that is given.", "The crystal has moments on Pd, which has no U, and in our tests on such compounds the gap in r²SCAN+U was typically a third of HSE06's."]}, "run_times": {"this_property": ["r²SCAN+U single point, 10 runs (spin-polarised): from 31 s (12 atoms, 72 k-points) to 46 s (24 atoms, 32 k-points) on 4 vCPUs (AMD EPYC), summing to 6.4 min.", "r²SCAN+U single point, 2 runs (24 atoms, 32 k-points, spin-polarised): 17 to 22 s each on 16 vCPUs (AMD EPYC).", "UppASD, classical Heisenberg Monte Carlo temperature scan with the model's ground state (8 spins and 44 couplings per cell, supercells of some thousands of spins): 29 s on 16 vCPUs (Intel Xeon).", "Together these used 44 vCPU-minutes."]}}